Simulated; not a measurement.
{"formula": "LiTl2RhCl6", "space_group": "P-3m1", "property": "electric field gradients and quadrupole couplings", "method": {"name": "r²SCAN+rVV10", "program": "dft", "known_error": "In our tests on 74 crystals, 83 quadrupole couplings of various elements lay typically 10% from the measured ones, and within 25% four times in five, though small ones can be far off."}, "notes": ["The gradients are for atoms at rest. Vzz is the tensor's principal value of largest size. A coupling is the size of eQVzz/h, for the isotope's tabulated quadrupole moment Q (Stone, IAEA, INDC(NDS)-0833, 2021).", "Spin–orbit coupling is left out, which can move the gradients at and beside Tl. In our tests it moved some heavy elements' by next to nothing, and Bi's in Bi₂Se₃ by over half.", "We haven't compared a gradient at Tl with measurement, so the known error doesn't cover it.", "The remaining notes are on the crystal's structure and ground state.", "In our tests on compounds of Rh, Ir, Pd, Pt or Au with oxygen or a halogen, the gap in r²SCAN+rVV10 was typically 30 to 50% narrower than HSE06's, which may itself be too wide."], "structure": {"cell": {"a": 6.807, "c": 5.9}, "sites": [["Li", "1a", 0, 0, 0], ["Tl", "2d", "1/3", "2/3", 0.2853], ["Rh", "1b", 0, 0, 0.5], ["Cl", "6i", 0.1624, 0.8376, 0.7303]], "relaxed_in": "r²SCAN+rVV10", "starting_structure": "a calculated one, made by putting other elements into a structure from the Materials Project or the Crystallography Open Database and relaxing it with the learned potential PET-OMat"}, "values": {"sites": {"Li": {"Vzz_1e21_V_per_m2": 0.043, "asymmetry": 0.0, "isotope": "7Li", "quadrupole_coupling_size_MHz": 0.042, "highest_NQR_line_MHz": 0.021}, "Tl": {"Vzz_1e21_V_per_m2": 3.39, "asymmetry": 0.0}, "Rh": {"Vzz_1e21_V_per_m2": 0.59, "asymmetry": 0.0}, "Cl": {"Vzz_1e21_V_per_m2": 17.1, "asymmetry": 0.11, "Vzz_axis": "towards a neighbouring Rh", "isotope": "35Cl", "quadrupole_coupling_size_MHz": 33.8, "highest_NQR_line_MHz": 16.9}}}, "ground_state": {"method": "r²SCAN+rVV10", "program": "dft", "energy_above_hull_meV_per_atom": 0, "magnetic_order": "none"}, "notes_on_the_results": {"notes": ["Among the atoms of Cl, Vzz lies along 3 different directions.", "By Löwdin's projections, Cl's p orbital along the axis of Vzz holds 1.62 electrons, and the two across it 1.90 each on average. These counts move charge from anions to cations, so they compare only between sites with like neighbours, and to about 0.03 electron. In our tests such counts followed large changes of a gradient, but not always those of about 10%."]}, "run_times": {"this_property": ["r²SCAN+rVV10 single point with electric field gradients (10 atoms, 180 k-points): 25 s on 4 vCPUs (Intel Xeon).", "r²SCAN+rVV10 single point (10 atoms, 180 k-points): 28 s on 4 vCPUs (Intel Xeon).", "Together these used 3.5 vCPU-minutes."]}}